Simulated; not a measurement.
{"formula": "C3H6N10O", "space_group": "P2_1/c", "property": "orbital make-up of the electronic states", "method": {"name": "r²SCAN+rVV10, with Löwdin's projections of the states", "program": "our DFT code", "known_error": "In our tests on 61 crystals, our DFT code and VASP agreed within 0.05 eV on a centre and 1 point on a share nine times in ten, but another choice of orbitals often changes a share by 10 to 60% of itself, and typically moves a centre by 0.1 eV, or by 0.3 for an early metal's d and 0.7 for a metal's p."}, "notes": ["Our DFT code projects the states on free atoms' orbitals, made orthogonal by Löwdin's method, and our own script averages over energy, so counts and shares are approximate.", "A shell's centre is the mean energy of the middle 80% of its filled states, over all its element's atoms, and its marks are the means around their 10% and 90% points. Its count includes its share of the bonds, so a formally empty shell has one too.", "Energies are from the valence-band top, and states are counted down to −12 eV. A shell may have gaps between its marks, so its centre is a mean and needn't be a level. Weight in a distant band can pull a mark far out, and the centre too.", "The shares of the highest filled and the lowest empty state are means over any states that are degenerate with them. Those within 0.3 eV can differ, since a flatter band nearby can outweigh that state.", "The rest of the states lies in shells that aren't named, such as most elements' outer s, or in no orbital, as between the atoms."], "caution": "Some of these results are doubtful; see the notes after them.", "values": {"filled_shells": {"C 2p": {"electrons_per_atom": 1.8, "centre_eV": -6.61, "lower_mark_eV": -10.6, "upper_mark_eV": -1.7}, "H 1s": {"electrons_per_atom": 0.5, "centre_eV": -7.94, "lower_mark_eV": -8.9, "upper_mark_eV": -6.5}, "O 2p": {"electrons_per_atom": 4.4, "centre_eV": -3.66, "lower_mark_eV": -8.2, "upper_mark_eV": -0.2}, "N 2p": {"electrons_per_atom": 3.3, "centre_eV": -5.41, "lower_mark_eV": -9.3, "upper_mark_eV": -1.1}}, "shares_within_0.3_eV_of_the_valence_band_top_percent": {"N 2p": 43, "O 2p": 41, "H 1s": 2, "C 2p": 1, "the rest": 13}, "shares_within_0.3_eV_of_the_conduction_band_bottom_percent": {"N 2p": 95, "C 2p": 2, "the rest": 2}, "shares_of_the_highest_filled_state_percent": {"N 2p": 48, "O 2p": 37, "H 1s": 1, "the rest": 14}, "shares_of_the_lowest_empty_state_percent": {"N 2p": 95, "C 2p": 2, "the rest": 2}}, "structure": {"cell": {"a": 3.745, "b": 6.082, "c": 33.763, "beta": 94.14}, "sites": [["C", "4e", 0.0204, 0.1889, 0.4159], ["C", "4e", 0.0436, 0.2022, 0.8549], ["C", "4e", 0.3504, 0.0233, 0.0627], ["H", "4e", 0.3095, 0.2036, 0.1862], ["H", "4e", 0.3255, 0.106, 0.7227], ["H", "4e", 0.3188, 0.7624, 0.7847], ["H", "4e", 0.3729, 0.6917, 0.9334], ["H", "4e", 0.3984, 0.6778, 0.4809], ["H", "4e", 0.4367, 0.5668, 0.8187], ["O", "4e", 0.0941, 0.016, 0.7624], ["N", "4e", 0.0008, 0.5659, 0.677], ["N", "4e", 0.0604, 0.6931, 0.0461], ["N", "4e", 0.0855, 0.6472, 0.6101], ["N", "4e", 0.1211, 0.1498, 0.7913], ["N", "4e", 0.207, 0.038, 0.3977], ["N", "4e", 0.2209, 0.1046, 0.36], ["N", "4e", 0.2439, 0.6422, 0.5351], ["N", "4e", 0.283, 0.0282, 0.1008], ["N", "4e", 0.4605, 0.6842, 0.452], ["N", "4e", 0.4696, 0.1797, 0.7009]], "relaxed_in": "r²SCAN+rVV10", "starting_structure": "a measured one from the Crystallography Open Database"}, "ground_state": {"method": "r²SCAN+rVV10", "program": "our DFT code", "energy_above_hull_meV_per_atom": 357, "magnetic_order": "none"}, "notes_on_the_results": {"notes": ["What a shell has below the lowest energy that is counted, as in the 2s bands of N, O and F, is left out, so its count can be short. That limit may run through a band here, so the marks and centres of C 2p may depend on it.", "The remaining notes are on the crystal's structure and ground state.", "Its volume ends 5% smaller than in the measured structure from which it began. The calculation leaves out thermal and zero-point expansion.", "In our tests on crystals of molecules, so narrow a gap in r²SCAN+rVV10 was typically 25 to 40% narrower than HSE06's, which may itself be too narrow."]}, "run_times": {"this_property": ["Our DFT code, r²SCAN+rVV10 single point with density of states (80 atoms, 84 k-points, 405-point k-mesh for the density of states): 4.8 min on 16 vCPUs (Intel Xeon)."]}}